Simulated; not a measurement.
{"title": "Selective deposition: binding and first reactions of ethanedithiol [1,2-ethanedithiol] on amorphous SiO₂ with 4.1 OH per nm²", "notation": "A star marks what is bound to the surface.", "series": [{"series": "Selective deposition: ethanedithiol [1,2-ethanedithiol] on each surface", "what_changes": "the surface"}, {"series": "Selective deposition: each inhibitor on amorphous SiO₂ with 4.1 OH per nm²", "what_changes": "the inhibitor"}], "method": {"slab": "The slab was cut from a glass that the learned potential PET-MAD-S 1.6 quenched from the melt, and that r²SCAN+rVV10 relaxed to zero stress. Its lower part is held, and the cut bonds there are capped with H or OH. That potential chose which silanols to condense, and annealed the top, and r²SCAN+rVV10 then chose among several forms. For this record DFT relaxed all but the 34 held atoms of the slab's 101 (Si₂₉H₁₂O₆₀), in a periodic cell of 12.05 by 12.04 Å at 91° (1.45 nm²) that is 30 Å high.", "dft": "Plane-wave PAW DFT, with a cutoff of 540 eV (around which the plane waves fade out), the Γ point alone, Gaussian smearing of 0.01 eV and a dipole correction. Each gas is one molecule in a box, at the same cutoff. Structures were converged on r²SCAN+rVV10's own forces, to 0.03 eV/Å unless a doubt says otherwise, by our optimiser, in which a learned potential only chooses the next point. Each energy is then a single point with a search for lower electronic states, magnetic ones included. The values in HSE06-D3(BJ), optB88-vdW, rev-vdW-DF2 and ωB97M-V are such single points on r²SCAN+rVV10's structures, and not those methods' own minima or saddles.", "search_for_poses": "Poses of the whole molecule were proposed by the learned potential PET-MAD-S 1.6.0 and another learned potential, from 240 starts and by brief heating. DFT relaxed 6 of the lowest. The bound state is the lowest that stayed whole, of those and of the reactions' own starts, and a lower one may exist.", "search_for_reactions": "The sorts of reaction were chosen by rule, from the molecule's groups and the face's sites. Each was searched with the potential PET-MAD (PET-MAD-S 1.6, learned from r²SCAN without spin), with D3(BJ) added, from many docked starts at a few sites of each kind and from the lowest poses, by climbing from half-made bonds and by driving them. A second search with a learned potential proposed further paths. DFT followed the likeliest paths of the likeliest sorts, going by their tops and by how firmly their products are held. A product is its own path's, and a lower one may lie at another site. A saddle has a negative curvature in DFT, and was followed down on both sides. No barrier was searched for between the gas, the bound state and a path's own start. A lower path, or another reaction altogether, may exist.", "warnings": "The optimiser's points go through the program's interface for dynamics, which can warn of a trajectory's energy whenever the search jumps to an unrelated structure. A real change of electronic state at a given structure shows against its single point, and is then listed as a doubt.", "states": "All of these are r²SCAN+rVV10's, unless a key names another method. An atom's number is its place in the cell, and a bonded neighbour is any atom within about 1.3 times the sum of the covalent radii, which at a saddle can be a mere contact. Energies count from the surface before the step, with any arriving gas far away. An imaginary wavenumber is from DFT's curvature along a direction that the optimiser's model gave, so its size is a lower limit. A slab's gap and edges are those of the whole thin slab at its k-points, surface states and underside included, so they aren't the material's own. Where a molecule has no bound empty level, its LUMO is a state of its box. The dipole is the whole cell's, and is positive where its positive end is on top. Lists of vibrations hold the other atoms still, and so can give a smaller imaginary one. Positions are those of the molecule and the atoms that hold it, with the vacuum along +z."}, "known_errors": ["This method's transition states missed our check against measurements: r²SCAN+rVV10 put 18 of 19, mostly of small molecules on silicon and metals, lower against the gas than experiments do, and was off by 0.38 eV on average (76% of their mean size, or 3.7 decades in a rate at 250 °C), and rev-vdW-DF2 by 0.30 eV (59%). A second check judged r²SCAN+rVV10's mean errors by pass marks that we fixed beforehand. Its measurements are mostly of small molecules, and its desorptions mostly of weakly bound ones, near 200 K. The 55 free-energy barriers to desorption from metals were 22% off, mostly too high, which passes, but is no better than guessing one value for all (rev-vdW-DF2 was 30% off, mostly too low, and misses). Without Au and Ag r²SCAN+rVV10's error is 32%, which would miss. The 31 on bare oxides and graphite were 18% off, which passes (rev-vdW-DF2 was 29% off, and misses). The 20 prefactors of desorption were 1.5 decades off, mostly too high, which only just passes, but is no better than guessing one value for all. The 16 free-energy barriers to a first reaction on metals were 26% off, mostly too low, which misses (rev-vdW-DF2 was 26% off, mostly too low, and misses). The 14 free-energy barriers to a layer's decomposition on metals were 51% off, mostly too high, which misses, and is no better than guessing one value for all (rev-vdW-DF2 was 50% off, and misses). The worst was four times too high, in a perfect layer that left its fragments no free site, and 3 more layers gave no value. The 10 chances that a precursor reacts at a collision were 4.2 decades off, too high in 8, which misses, and is no better than guessing one value for all (rev-vdW-DF2 was 4.0 decades off, too high in 8, and misses). About half of those references are our estimates from the dose that saturates a face, whereas the calculation is for its best site. The 12 chances that H₂ or CH₄ reacts at a collision with a metal were 1.6 decades off, too high in 12, which passes (rev-vdW-DF2 was 1.0 decades off, too high in 10, and passes). The 43 full layers' densities were 27% off, which misses. On metals the outcome was right for 42 of 43 molecules that react on heating, and 18 of 27 that leave whole, which misses. Another 5 of its slowest cases hadn't ended. No rate was checked for a precursor of Mo, Ru or Hf, on a native oxide, or for any precursor on a layer.", "In r²SCAN+rVV10, 39 bound states moved by 0.02 eV on average (1% of the binding), and by 0.2 eV at most. The tops of 34 fastest reactions moved by 0.11 eV (11% of the barrier): four were lower by 0.1 to 0.5 eV, and three were higher, the worst by 0.8 and 1.2 eV. Once a slower reaction's top fell by 0.5 eV, which made it the fastest. Both searches share their potentials and their rules for sites, so they can miss the same path.", "Outside the rates, energies are electronic ones, extrapolated to no smearing, with no zero-point, thermal or entropy terms and no spin–orbit coupling. They hold for this slab and coverage, and the slab's size wasn't varied for this case.", "The face is one ideal slab, without steps, defects or impurities other than any that its description names, and it carries one such molecule in each cell.", "These are calculated steps on ideal slabs, and no forecast of whether or where a film grows, even where the methods agree. A rule that we built on such steps called 22 of 50 published cases of selective deposition rightly (44%), where always saying “no selectivity” gets 25.", "The SiO₂ slab isn't in its lowest form. The values here count from the slab as it was prepared, unless they say otherwise."], "doubts": ["This is one patch of 1.5 nm² of one glass, whose sites differ from each other and from other patches'. It has strained small rings, and hollows about 5 Å deep."], "binding": {"value": {"quantity": "adsorption energy, which is negative where it binds. With its sign turned it's the barrier to desorption, if none lies in the way of adsorption", "eV": {"r²SCAN+rVV10": -0.89, "HSE06-D3(BJ)": -1.02, "optB88-vdW": -1.08, "rev-vdW-DF2": -0.89, "ωB97M-V": -0.88}, "agreement": "The slab's 5 methods with dispersion agree on the sign, and span 0.20 eV, or 22% of r²SCAN+rVV10's value."}, "relaxed_poses_above_the_lowest_in_r²SCAN+rVV10_eV": "0.00, 0.00, 0.00, 0.01, 0.01, 0.05. These are the relaxations' own energies, before any search for a lower magnetic state.", "held_by": "2 hydrogen bonds between its S and the face's H", "shortest_distances_Å": {"its S to the face's H": 2.38}, "states": {"the surface alone": {"bonded_neighbours_Å": {"H93": "O92 0.96", "H101": "O100 0.96"}, "bader_charges_e": {"H93": 0.61, "H101": 0.62}, "gap_eV": {"r²SCAN+rVV10": 6.22, "HSE06-D3(BJ)": 7.34}, "band_edges_from_the_vacuum_eV": {"r²SCAN+rVV10": {"highest_filled": -8.15, "lowest_empty": -1.93}, "HSE06-D3(BJ)": {"highest_filled": -9.09, "lowest_empty": -1.75}}, "dipole_e_Å": -0.49}, "the free molecule": {"bonded_neighbours_Å": {"S102": "H106 1.34, C103 1.82", "S105": "H111 1.34, C104 1.82"}, "bader_charges_e": {"S102": 0.0, "S105": 0.0}, "homo_lumo_gap_eV": {"r²SCAN+rVV10": 5.4, "HSE06-D3(BJ)": 5.88}}, "the bound molecule": {"bonded_neighbours_Å": {"H93": "O92 0.97", "H101": "O100 0.97", "S102": "H106 1.35, C103 1.82", "S105": "H111 1.35, C104 1.83"}, "bader_charges_e": {"H93": 0.62, "H101": 0.62, "S102": 0.0, "S105": -0.1, "sum over the atoms from the gas": 0.07}, "gap_eV": {"r²SCAN+rVV10": 4.16, "HSE06-D3(BJ)": 4.96}, "dipole_e_Å": -0.77}}, "vibrations": {"method": "r²SCAN+rVV10, harmonic, with imaginary wavenumbers written as negative", "moving_atoms": "C2H6S2", "zero_point_energy_less_the_reactants_eV": 0.03, "wavenumbers_per_cm": [3125, 3092, 3057, 3034, 2657, 2611, 1450, 1438, 1319, 1295, 1210, 1183, 1045, 981, 947, 809, 758, 661, 637, 431, 389, 313, 270, 150, 107, 86, 57, 55, 46, 22]}, "positions_Å": "O92 11.18 0.88 15.84; H93 12.06 1.27 15.79; O100 11.17 5.27 15.79; H101 11.96 4.69 15.82; S102 16.40 4.46 17.38; C103 16.13 4.36 15.58; C104 15.37 3.11 15.14; S105 13.67 3.04 15.78; H106 17.31 3.47 17.43; H107 17.10 4.38 15.08; H108 15.58 5.26 15.31; H109 15.27 3.10 14.06; H110 15.89 2.21 15.46; H111 14.02 3.15 17.08"}, "reactions": [{"sort": "condensation of its S–H with the face's O–H group", "equation": "OH* + ethanedithiol → C₂H₅S₂* + H₂O", "reacting_bonds": {"where_the_path's_search_began": "in place of an OH bonded to one Si, with the molecule's hydrogen going straight to the OH", "bonds_to_form": ["H106–O92", "Si71–S102"], "bonds_to_break": ["S102–H106", "Si71–O92"]}, "outcome": "Two saddles were found on the path. The product has a lower form, which a learned potential found and DFT relaxed, and the way to it wasn't calculated.", "values": [{"quantity": "barrier, from the bound molecule to the highest saddle", "eV": {"r²SCAN+rVV10": 1.6, "HSE06-D3(BJ)": 1.69, "optB88-vdW": 1.73, "rev-vdW-DF2": 1.62, "ωB97M-V": 1.82}, "agreement": "The slab's 5 methods with dispersion span 0.22 eV, or 14% of r²SCAN+rVV10's value."}, {"quantity": "energy of the highest saddle, from the reactants apart", "eV": {"r²SCAN+rVV10": 0.71, "HSE06-D3(BJ)": 0.67, "optB88-vdW": 0.65, "rev-vdW-DF2": 0.73, "ωB97M-V": 0.94}, "agreement": "The slab's 5 methods with dispersion agree on the sign, and span 0.29 eV, or 41% of r²SCAN+rVV10's value."}, {"quantity": "reaction energy with all the products on the surface, from the reactants apart", "eV": {"r²SCAN+rVV10": -0.23, "HSE06-D3(BJ)": -0.37, "optB88-vdW": -0.34, "rev-vdW-DF2": -0.25, "ωB97M-V": -0.17}, "agreement": "The slab's 5 methods with dispersion agree on the sign, and span 0.20 eV, or 87% of r²SCAN+rVV10's value."}, {"quantity": "reaction energy with the by-product in the gas, from the reactants apart", "eV": {"r²SCAN+rVV10": 0.45, "HSE06-D3(BJ)": 0.29, "optB88-vdW": 0.34, "rev-vdW-DF2": 0.38, "ωB97M-V": 0.44}, "agreement": "The slab's 5 methods with dispersion agree on the sign, and span 0.16 eV, or 36% of r²SCAN+rVV10's value."}, {"quantity": "the same, with the product in its settled form", "eV": {"r²SCAN+rVV10": 0.28, "HSE06-D3(BJ)": 0.09, "optB88-vdW": 0.15, "rev-vdW-DF2": 0.23, "ωB97M-V": 0.27}, "agreement": "The slab's 5 methods with dispersion agree on the sign, and span 0.19 eV, or 68% of r²SCAN+rVV10's value."}, {"quantity": "desorption energy of the by-product, which includes the surface's relaxation afterwards, with no barrier searched for", "eV": {"r²SCAN+rVV10": 0.68, "HSE06-D3(BJ)": 0.65, "optB88-vdW": 0.68, "rev-vdW-DF2": 0.64, "ωB97M-V": 0.61}, "agreement": "The slab's 5 methods with dispersion agree on the sign, and span 0.07 eV, or 10% of r²SCAN+rVV10's value."}], "notes": ["Where two minima follow each other on the path, the saddle between them wasn't located. They can differ in conformation or in bonding."], "states": [{"state": "the path's start", "is": "a minimum", "energy_eV": -0.67, "lengths_Å": {"H106–O92": 2.27, "Si71–S102": 3.9, "S102–H106": 1.35, "Si71–O92": 1.62}, "bonded_neighbours_Å": {"Si71": "O92 1.62, O65 1.62, O78 1.62, O66 1.64", "O92": "H93 0.98, Si71 1.62", "S102": "H106 1.35, C103 1.82", "H106": "S102 1.35"}, "bader_charges_e": {"Si71": 3.35, "O92": -1.47, "S102": -0.02, "H106": 0.01, "sum over the atoms from the gas": 0.09}, "gap_eV": {"r²SCAN+rVV10": 4.99, "HSE06-D3(BJ)": 5.75}, "dipole_e_Å": -0.04}, {"state": "saddle 1", "is": "a saddle", "energy_eV": 0.71, "lengths_Å": {"H106–O92": 1.03, "Si71–S102": 2.62, "S102–H106": 1.97, "Si71–O92": 1.79}, "angles_deg": {"S102–H106–O92": 134, "Si71–O92–H106": 94, "H106–S102–Si71": 53, "O92–Si71–S102": 76}, "imaginary_wavenumber_per_cm": 156, "bonded_neighbours_Å": {"Si71": "O78 1.62, O66 1.64, O65 1.64, O92 1.79, S102 2.62", "O92": "H93 1.02, H106 1.03, Si71 1.79", "S102": "C103 1.83, Si71 2.62", "H106": "O92 1.03"}, "bader_charges_e": {"Si71": 3.28, "O92": -1.35, "S102": -0.56, "H106": 0.59}, "gap_eV": {"r²SCAN+rVV10": 4.54, "HSE06-D3(BJ)": 5.23}, "dipole_e_Å": 0.09}, {"state": "intermediate 1", "is": "a minimum", "energy_eV": 0.67, "lengths_Å": {"H106–O92": 0.98, "Si71–S102": 2.38, "S102–H106": 2.29, "Si71–O92": 1.86}}, {"state": "intermediate 2", "is": "a minimum", "energy_eV": 0.48, "lengths_Å": {"H106–O92": 1.02, "Si71–S102": 2.29, "S102–H106": 2.8, "Si71–O92": 1.84}}, {"state": "saddle 2", "is": "a saddle", "energy_eV": 0.71, "lengths_Å": {"H106–O92": 0.97, "Si71–S102": 2.19, "S102–H106": 2.55, "Si71–O92": 2.33}, "angles_deg": {"S102–H106–O92": 99, "Si71–O92–H106": 101, "H106–S102–Si71": 69, "O92–Si71–S102": 79}, "imaginary_wavenumber_per_cm": 73, "bonded_neighbours_Å": {"Si71": "O66 1.64, O78 1.65, O65 1.66, S102 2.19", "O92": "H93 0.97, H106 0.97", "S102": "C103 1.81, Si71 2.19", "H106": "O92 0.97"}, "bader_charges_e": {"Si71": 3.19, "O92": -1.2, "S102": -0.69, "H106": 0.61}, "gap_eV": {"r²SCAN+rVV10": 4.68, "HSE06-D3(BJ)": 5.43}, "dipole_e_Å": 0.03}, {"state": "the path's end", "is": "a minimum", "energy_eV": -0.23, "lengths_Å": {"H106–O92": 0.97, "Si71–S102": 2.12, "S102–H106": 2.35, "Si71–O92": 4.26}, "bonded_neighbours_Å": {"Si71": "O78 1.61, O65 1.62, O66 1.64, S102 2.12", "O92": "H93 0.96, H106 0.97", "S102": "C103 1.84, Si71 2.12", "H106": "O92 0.97"}, "bader_charges_e": {"Si71": 3.24, "O92": -1.19, "S102": -0.81, "H106": 0.6}, "gap_eV": {"r²SCAN+rVV10": 4.3, "HSE06-D3(BJ)": 5.09}, "dipole_e_Å": -0.52}, {"state": "the surface after the step", "is": "a minimum", "lengths_Å": {"Si71–S102": 2.11}, "bonded_neighbours_Å": {"Si71": "O78 1.61, O65 1.61, O66 1.65, S102 2.11", "S102": "C103 1.84, Si71 2.11"}, "bader_charges_e": {"Si71": 3.23, "S102": -0.79}, "gap_eV": {"r²SCAN+rVV10": 4.51, "HSE06-D3(BJ)": 5.29}, "band_edges_from_the_vacuum_eV": {"r²SCAN+rVV10": {"highest_filled": -6.2, "lowest_empty": -1.69}, "HSE06-D3(BJ)": {"highest_filled": -6.78, "lowest_empty": -1.49}}, "dipole_e_Å": -0.32}, {"state": "the leaving gas", "is": "a molecule of H₂O", "lengths_Å": {"H106–O92": 0.96}, "bonded_neighbours_Å": {"O92": "H106 0.96, H93 0.96", "H106": "O92 0.96"}, "bader_charges_e": {"O92": -1.14, "H106": 0.57}, "homo_lumo_gap_eV": {"r²SCAN+rVV10": 7.22, "HSE06-D3(BJ)": 7.97}}, {"state": "the settled product", "bonded_neighbours_Å": {"Si71": "O78 1.61, O65 1.62, O66 1.64, S102 2.12", "S102": "C103 1.84, Si71 2.12"}, "bader_charges_e": {"Si71": 3.24, "S102": -0.78}, "gap_eV": {"r²SCAN+rVV10": 4.89, "HSE06-D3(BJ)": 5.65}, "dipole_e_Å": -0.23}], "vibrations_at_its_top": {"method": "r²SCAN+rVV10, harmonic, with imaginary wavenumbers written as negative", "moving_atoms": "C2H8O3S2Si", "zero_point_energy_less_the_reactants_eV": 0.07, "wavenumbers_per_cm": [3386, 3099, 3077, 3042, 3028, 2777, 2550, 2511, 1621, 1454, 1453, 1309, 1298, 1216, 1184, 1103, 1062, 1052, 1042, 974, 973, 856, 846, 780, 774, 714, 665, 643, 621, 578, 522, 489, 401, 368, 349, 310, 298, 293, 264, 245, 230, 175, 152, 105, 92, 66, 48, -131]}, "positions_Å": {"saddle 1": "O65 10.71 1.68 13.42; O66 10.61 -0.86 13.86; Si71 10.22 0.58 14.54; O78 8.77 1.22 14.87; O92 11.52 1.01 15.68; H93 11.16 1.75 16.30; S102 9.80 -0.98 16.60; C103 8.85 -0.01 17.82; C104 9.62 0.98 18.68; S105 10.14 2.55 17.87; H106 11.35 0.20 16.30; H107 8.41 -0.74 18.50; H108 8.03 0.50 17.32; H109 9.01 1.27 19.54; H110 10.55 0.54 19.06; H111 8.96 2.77 17.24", "the surface after the step": "O65 10.73 1.81 13.39; O66 10.56 -0.81 13.88; Si71 10.32 0.70 14.49; O78 8.76 0.93 14.83; S102 11.55 1.05 16.17; C103 10.35 0.94 17.55; C104 10.90 1.66 18.77; S105 11.08 3.46 18.59; H107 10.19 -0.11 17.80; H108 9.40 1.38 17.25; H109 10.26 1.45 19.63; H110 11.90 1.30 19.02; H111 9.77 3.72 18.41"}}, {"sort": "scission of its S–H bond", "equation": "ethanedithiol → C₂H₅S₂* + H*, by S–H scission, opening one of the face's Si–O bonds", "reacting_bonds": {"where_the_path's_search_began": "with the molecule's H brought to an O atom bonded to two Si, and its S to a Si atom bonded to four O, across the bond between those", "bonds_to_form": ["H111–O89", "S105–Si62"], "bonds_to_break": ["S105–H111", "O89–Si62"]}, "outcome": "One saddle was found on the path.", "values": [{"quantity": "barrier, from the bound molecule to the highest saddle", "eV": {"r²SCAN+rVV10": 1.46, "HSE06-D3(BJ)": 1.47, "optB88-vdW": 1.55, "rev-vdW-DF2": 1.46, "ωB97M-V": 1.66}, "agreement": "The slab's 5 methods with dispersion span 0.20 eV, or 14% of r²SCAN+rVV10's value."}, {"quantity": "energy of the highest saddle, from the reactants apart", "eV": {"r²SCAN+rVV10": 0.57, "HSE06-D3(BJ)": 0.45, "optB88-vdW": 0.47, "rev-vdW-DF2": 0.58, "ωB97M-V": 0.78}, "agreement": "The slab's 5 methods with dispersion agree on the sign, and span 0.33 eV, or 58% of r²SCAN+rVV10's value."}, {"quantity": "reaction energy with all the products on the surface, from the reactants apart", "eV": {"r²SCAN+rVV10": -0.52, "HSE06-D3(BJ)": -0.66, "optB88-vdW": -0.54, "rev-vdW-DF2": -0.36, "ωB97M-V": -0.5}, "agreement": "The slab's 5 methods with dispersion agree on the sign, and span 0.30 eV, or 58% of r²SCAN+rVV10's value."}], "states": [{"state": "the saddle", "is": "a saddle", "energy_eV": 0.57, "lengths_Å": {"H111–O89": 1.24, "S105–Si62": 2.38, "S105–H111": 1.6, "O89–Si62": 1.83}, "angles_deg": {"S105–H111–O89": 134, "Si62–O89–H111": 88, "H111–S105–Si62": 62, "O89–Si62–S105": 76}, "imaginary_wavenumber_per_cm": 941, "bonded_neighbours_Å": {"Si62": "O68 1.64, O49 1.66, O56 1.66, O89 1.83, S105 2.38", "O89": "H111 1.24, Si75 1.64, Si62 1.83", "S105": "H111 1.60, C104 1.84, Si62 2.38", "H111": "O89 1.24, S105 1.60"}, "bader_charges_e": {"Si62": 3.25, "O89": -1.56, "S105": -0.51, "H111": 0.45, "sum over the atoms from the gas": 0.07}, "gap_eV": {"r²SCAN+rVV10": 5.28, "HSE06-D3(BJ)": 6.07}, "dipole_e_Å": -0.35}, {"state": "the path's end", "is": "a minimum", "energy_eV": -0.52, "lengths_Å": {"H111–O89": 0.97, "S105–Si62": 2.11, "S105–H111": 3.5, "O89–Si62": 3.28}, "bonded_neighbours_Å": {"Si62": "O56 1.60, O68 1.61, O49 1.66, S105 2.11", "O89": "H111 0.97, Si75 1.61", "S105": "C104 1.83, Si62 2.11", "H111": "O89 0.97"}, "bader_charges_e": {"Si62": 3.22, "O89": -1.52, "S105": -0.77, "H111": 0.66, "sum over the atoms from the gas": 0.05}, "gap_eV": {"r²SCAN+rVV10": 4.98, "HSE06-D3(BJ)": 5.73}, "dipole_e_Å": -0.45}]}], "rates": {"about": "Rates are by transition-state theory, from each named method's energies on r²SCAN+rVV10's structures, with a value for each temperature. The spread is the range of the methods' logarithms. rev-vdW-DF2 and optB88-vdW are close kin, so their agreement shows little. Gases are ideal, with their translation, rigid rotation, symmetry number and spin. Calculated vibrations are r²SCAN+rVV10's harmonic ones, of the whole molecule and of the surface's light atoms that it engages. A small imaginary one counts as real, and any under 50 cm⁻¹ is raised to that. Every site is taken to cover 0.2 nm², to match the calculated one, to ignore its neighbours and to trap each molecule that strikes it while it's empty. Desorption follows from that by detailed balance. “At once” marks a constant over kT/h, about 10¹³ s⁻¹, where this theory fails and no spread is given. A reaction's rate is how fast an unreacted site is converted for good, if that were its only reaction. A product can fall back until its by-product leaves, or until a further step uses it up, which is assumed to take a second. Only the time that a site spends unreacted is counted, so a rate can exceed that step's. The rate includes the wait for a molecule, so it can't exceed the collisions, and methods that all reach that limit may still differ on the barrier. Tunnelling, other conformers and a weakly bound molecule's free gliding are left out, so the spread isn't the whole error. These are single steps on an ideal face, and not rates of growth.", "celsius": [150, 250, 350, 450], "gas_pressure_Pa": 10, "log10_collisions_with_a_site_per_second": [4.4, 4.4, 4.3, 4.3], "the_whole_molecule": {"vibrations": "calculated", "entropy_of_adsorption_J_per_mol_K_at_250_C_and_1_bar": -160, "desorption": {"log10_prefactor_per_second_at_250_C": 16.5, "arrhenius_activation_energy_eV_at_250_C": {"r²SCAN+rVV10": 0.78, "rev-vdW-DF2": 0.78, "optB88-vdW": 0.97, "HSE06-D3(BJ)": 0.91, "ωB97M-V": 0.77}, "log10_rate_constant_per_second": {"r²SCAN+rVV10": [7.2, 9.0, 10.2, 11.1], "rev-vdW-DF2": [7.3, 9.1, 10.2, 11.1], "optB88-vdW": [5.0, 7.2, 8.7, 9.7], "HSE06-D3(BJ)": [5.7, 7.8, 9.1, 10.1], "ωB97M-V": [7.4, 9.1, 10.3, 11.1], "spread": [2.4, 1.9, 1.6, 1.4]}}, "log10_share_of_sites_taken_if_it_did_not_react": {"r²SCAN+rVV10": [-2.8, -4.7, -5.9, -6.7], "rev-vdW-DF2": [-2.8, -4.7, -5.9, -6.8], "optB88-vdW": [-0.7, -2.8, -4.3, -5.4], "HSE06-D3(BJ)": [-1.3, -3.4, -4.8, -5.8], "ωB97M-V": [-3.0, -4.8, -6.0, -6.8], "spread": [2.3, 2.0, 1.7, 1.4]}}, "reactions": [{"equation": "OH* + ethanedithiol → C₂H₅S₂* + H₂O", "vibrations": "calculated", "over_its_transition_state_from_the_bound_molecule": {"log10_prefactor_per_second_at_250_C": 10.3, "arrhenius_activation_energy_eV_at_250_C": {"r²SCAN+rVV10": 1.58, "rev-vdW-DF2": 1.6, "optB88-vdW": 1.71, "HSE06-D3(BJ)": 1.67, "ωB97M-V": 1.8}, "log10_rate_constant_per_second": {"r²SCAN+rVV10": [-8.5, -4.9, -2.5, -0.7], "rev-vdW-DF2": [-8.8, -5.1, -2.6, -0.9], "optB88-vdW": [-10.0, -6.1, -3.5, -1.6], "HSE06-D3(BJ)": [-9.6, -5.7, -3.2, -1.3], "ωB97M-V": [-11.1, -7.0, -4.2, -2.2], "spread": [2.6, 2.1, 1.7, 1.5]}}, "log10_reverse_rate_constant_per_second": {"r²SCAN+rVV10": [0.5, 2.5, 3.8, 4.8], "rev-vdW-DF2": [0.0, 2.1, 3.5, 4.5], "optB88-vdW": [0.0, 2.0, 3.5, 4.5], "HSE06-D3(BJ)": [-0.5, 1.6, 3.1, 4.2], "ωB97M-V": [-1.5, 0.9, 2.5, 3.6], "spread": [2.0, 1.6, 1.3, 1.2]}, "desorption_of_its_by_product": {"log10_prefactor_per_second_at_250_C": 16.1, "arrhenius_activation_energy_eV_at_250_C": {"r²SCAN+rVV10": 0.59, "rev-vdW-DF2": 0.54, "optB88-vdW": 0.59, "HSE06-D3(BJ)": 0.56, "ωB97M-V": 0.51}, "log10_rate_constant_per_second": {"r²SCAN+rVV10": [9.1, 10.5, 11.4, 12.0], "rev-vdW-DF2": [9.6, 10.9, 11.7, 12.3], "optB88-vdW": [9.1, 10.5, 11.4, 12.0], "HSE06-D3(BJ)": [9.4, 10.7, 11.6, 12.2], "ωB97M-V": [10.0, 11.2, 12.0, 12.5], "spread": [0.9, 0.7, 0.6, 0.5]}}, "log10_chance_that_a_colliding_molecule_reacts_before_it_leaves": {"r²SCAN+rVV10": [-15.8, -13.9, -12.7, -11.8], "rev-vdW-DF2": [-16.0, -14.2, -12.9, -11.9], "optB88-vdW": [-15.0, -13.3, -12.2, -11.3], "HSE06-D3(BJ)": [-15.2, -13.5, -12.3, -11.4], "ωB97M-V": [-18.5, -16.1, -14.5, -13.4], "spread": [3.5, 2.8, 2.3, 2.1]}, "log10_rate_per_site_per_second_if_it_were_the_only_reaction": {"r²SCAN+rVV10": [-11.3, -9.6, -8.4, -7.5], "rev-vdW-DF2": [-11.6, -9.8, -8.5, -7.6], "optB88-vdW": [-10.7, -8.9, -7.8, -7.0], "HSE06-D3(BJ)": [-10.8, -9.1, -8.0, -7.1], "ωB97M-V": [-14.1, -11.8, -10.2, -9.1], "spread": [3.4, 2.9, 2.4, 2.1]}}, {"equation": "ethanedithiol → C₂H₅S₂* + H*, by S–H scission, opening one of the face's Si–O bonds", "note": "By r²SCAN+rVV10 at 150 °C its product mostly falls back, so its rate rests on the assumed further step, and would be higher if that is quicker.", "vibrations": "calculated", "over_its_transition_state_from_the_bound_molecule": {"log10_prefactor_per_second_at_250_C": 11.6, "arrhenius_activation_energy_eV_at_250_C": {"r²SCAN+rVV10": 1.39, "rev-vdW-DF2": 1.4, "optB88-vdW": 1.48, "HSE06-D3(BJ)": 1.4, "ωB97M-V": 1.59}, "log10_rate_constant_per_second": {"r²SCAN+rVV10": [-5.0, -1.8, 0.3, 1.9], "rev-vdW-DF2": [-5.0, -1.9, 0.3, 1.9], "optB88-vdW": [-6.0, -2.7, -0.4, 1.3], "HSE06-D3(BJ)": [-5.1, -1.9, 0.3, 1.8], "ωB97M-V": [-7.4, -3.8, -1.3, 0.5], "spread": [2.4, 2.0, 1.6, 1.4]}}, "log10_reverse_rate_constant_per_second": {"r²SCAN+rVV10": [1.3, 3.5, 5.0, 6.1], "rev-vdW-DF2": [3.1, 5.0, 6.3, 7.2], "optB88-vdW": [2.3, 4.3, 5.7, 6.7], "HSE06-D3(BJ)": [1.2, 3.4, 4.9, 6.0], "ωB97M-V": [-1.0, 1.7, 3.5, 4.8], "spread": [4.1, 3.3, 2.8, 2.4]}, "log10_rate_of_first_reaching_its_product_per_site_per_second": {"r²SCAN+rVV10": [-7.8, -6.5, -5.6, -4.9], "rev-vdW-DF2": [-7.9, -6.5, -5.6, -4.9], "optB88-vdW": [-6.7, -5.5, -4.7, -4.1], "HSE06-D3(BJ)": [-6.4, -5.3, -4.6, -4.0], "ωB97M-V": [-10.3, -8.5, -7.3, -6.3], "spread": [3.9, 3.2, 2.7, 2.3]}, "log10_rate_per_site_per_second_if_it_were_the_only_reaction": {"r²SCAN+rVV10": [-9.1, -10.0, -10.6, -10.9], "rev-vdW-DF2": [-11.0, -11.5, -11.9, -12.1], "optB88-vdW": [-9.0, -9.8, -10.4, -10.8], "HSE06-D3(BJ)": [-7.5, -8.7, -9.5, -10.0], "ωB97M-V": [-10.4, -10.2, -10.7, -11.1], "spread": [3.5, 2.8, 2.4, 2.1]}}]}, "run_times": ["placing of the adsorbate's starts, by geometry alone: 3 s on 4 vCPUs (Intel Xeon).", "relaxations with a learned potential, and not DFT, 2 runs (111 atoms): 4 to 53 s each on one shared H100.", "anneals by molecular dynamics, and relaxations with a learned potential, and not DFT, 3 runs (108 to 111 atoms): 34 to 67 s each on one shared H100.", "search for poses with the learned potential PET-MAD-S 1.6.0 and D3 (111 atoms): 1,115 s on 16 vCPUs (Intel Xeon).", "r²SCAN+rVV10 relaxation, with the learned potential PET-MAD choosing the steps, 13 runs (101 to 111 atoms): 36 to 87 s each on 16 vCPUs (AMD EPYC, Intel Xeon).", "r²SCAN+rVV10 single point, with a search for lower electronic states, 17 runs (101 to 111 atoms): 42 to 74 s each on 16 vCPUs (AMD EPYC).", "r²SCAN+rVV10 relaxation of a molecule in the DFT code, with the learned potential PET-MAD choosing the steps, 2 runs (3 to 10 atoms): 15 to 20 s each on 8 vCPUs (AMD EPYC).", "r²SCAN+rVV10 single point of a molecule in the DFT code, with a search for lower electronic states, 2 runs (3 to 10 atoms): 12 to 22 s each on 8 vCPUs (AMD EPYC).", "search for the step's paths with the learned potential PET-MAD and D3(BJ), 2 runs (111 atoms): 2,385 to 2,428 s each on 16 vCPUs (AMD EPYC, Intel Xeon).", "first guesses at the step's saddles with the learned potential PET-MAD and D3(BJ), 2 runs (111 atoms): 361 to 472 s each on 16 vCPUs (AMD EPYC).", "searches for saddles and their ends with a learned potential, and not DFT, 6 runs (111 atoms): 34 to 249 s each on one shared H100.", "turning groups about their bonds, with no energies, 2 runs: 2 to 3 s each on 4 vCPUs (Intel Xeon).", "checks of the proposed structures with the learned potential PET-MAD and D3(BJ), 2 runs (111 atoms): 137 to 206 s each on 8 vCPUs (AMD EPYC).", "r²SCAN+rVV10 search for saddles and their ends in the DFT code, with the learned potential PET-MAD choosing the steps, 2 runs (111 atoms): 783 to 1,316 s each on 16 vCPUs (AMD EPYC).", "rev-vdW-DF2 single point of a molecule in the DFT code, with a search for lower electronic states, 2 runs (3 to 10 atoms): 12 to 18 s each on 8 vCPUs (AMD EPYC).", "optB88-vdW single point of a molecule in the DFT code, with a search for lower electronic states, 2 runs (3 to 10 atoms): 12 to 17 s each on 8 vCPUs (AMD EPYC).", "HSE06-D3(BJ) single point of a molecule in the DFT code, with a search for lower electronic states, 2 runs (3 to 10 atoms): 11 to 21 s each on 8 vCPUs (AMD EPYC).", "ωB97M-V single point of a molecule in the DFT code, with a search for lower electronic states, 2 runs (3 to 10 atoms): 36 to 52 s each on 8 vCPUs (AMD EPYC).", "rev-vdW-DF2 single point, with a search for lower electronic states, 3 runs (101 to 111 atoms): 30 to 56 s each on 16 vCPUs (AMD EPYC).", "optB88-vdW single point, with a search for lower electronic states, 3 runs (101 to 111 atoms): 28 to 37 s each on 16 vCPUs (AMD EPYC).", "HSE06-D3(BJ) single point, with a search for lower electronic states, 3 runs (101 to 111 atoms): 13 to 18 s each on one H200.", "ωB97M-V single point, with a search for lower electronic states, 3 runs (101 to 111 atoms): 31 to 32 s each on one H200.", "rev-vdW-DF2 single points on 3 structures in the DFT code, with a search for lower electronic states (111 atoms): 102 s on 16 vCPUs (AMD EPYC).", "optB88-vdW single points on 3 structures in the DFT code, with a search for lower electronic states (111 atoms): 112 s on 16 vCPUs (AMD EPYC).", "HSE06-D3(BJ) single points on 3 structures in the DFT code, with a search for lower electronic states (111 atoms): 40 s on one H200.", "ωB97M-V single points on 3 structures in the DFT code, with a search for lower electronic states (111 atoms): 82 s on one H200.", "rev-vdW-DF2 single points on 5 structures in the DFT code, with a search for lower electronic states (111 atoms): 170 s on 16 vCPUs (AMD EPYC).", "optB88-vdW single points on 5 structures in the DFT code, with a search for lower electronic states (111 atoms): 207 s on 16 vCPUs (AMD EPYC).", "HSE06-D3(BJ) single points on 5 structures in the DFT code, with a search for lower electronic states (111 atoms): 79 s on one H200.", "ωB97M-V single points on 5 structures in the DFT code, with a search for lower electronic states (111 atoms): 147 s on one H200.", "r²SCAN+rVV10 force constants by finite differences in the DFT code, 12 runs (101 to 111 atoms): 146 to 699 s each on 16 vCPUs (AMD EPYC).", "r²SCAN+rVV10 force constants by finite differences in the DFT code, 2 runs (3 to 10 atoms): 42 to 238 s each on 8 vCPUs (AMD EPYC)."]}